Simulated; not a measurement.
{"formula": "S2I2O11", "space_group": "P2_1/c", "property": "point defect", "of": {"defect": "N on O's site", "site": ["O", "4e", 0.2525, 0.2227, 0.8121]}, "method": {"name": "r²SCAN+rVV10 supercell at one k-point, searched from several starting structures in PBEsol, corrected for its size, and set against HSE06's band edges", "program": "VASP 6.6.1, with our DFT code for the band edges and the permittivity, and pydefect 0.10.1 for the correction", "known_error": "Twenty-four acceptors' levels were 0.26 eV from measured ones on average, and mostly too deep; formation energies were 0.5 eV off for Schottky and Frenkel pairs, nearly all in halides, and a like calculation of neutral oxygen vacancies was 0.8 eV off."}, "notes": ["The remaining notes are on the crystal's structure and ground state.", "The gap in r²SCAN+rVV10 is typically 20 to 30% too narrow, by our tests."], "caution": "Some of these results are doubtful; see the notes after them.", "values": {"host_band_gap_eV": 4.33, "stable_charges": [1, 0, -1], "transition_levels": [{"charges": "+1/0", "above_valence_band_eV": 0.75, "below_conduction_band_eV": 3.58}, {"charges": "0/-1", "above_valence_band_eV": 2.03, "below_conduction_band_eV": 2.3}], "formation_energy_with_fermi_level_at_valence_band_top_eV": {"+1": 3.92, "0": 4.67, "-1": 6.7}, "formation_energy_with_fermi_level_in_mid_gap_eV": 4.53, "growth_for_these_energies": {"chemical_potentials_from_elements_at_0_K_eV": {"N": -1.03, "O": -0.12}, "in_equilibrium_with": ["I₂ gas at 1000 K and 1 bar", "N₂ gas at 1000 K and 1 bar", "solid S₅I₂O₁₈ from the Materials Project"]}, "unpaired_electrons": {"+1": 0, "0": 1, "-1": 0}, "capture_of_a_carrier": {"charge_before": 0, "captures": "electron", "zero_phonon_line_eV": 2.3, "relaxation_energy_eV": 1.47, "mean_phonon_energy_meV": 80, "huang_rhys_factor": 18.5, "classical_barrier_to_nonradiative_capture_eV": 0.12, "emission_peak_if_radiative_eV": null, "emission_width_at_300_K_eV": null}}, "structure": {"cell": {"a": 9.13, "b": 10.251, "c": 8.742, "beta": 94.48}, "sites": [["S", "4e", 0.1884, 0.1471, 0.2199], ["S", "4e", 0.3051, 0.0948, 0.7215], ["I", "4e", 0.111, 0.6686, 0.8827], ["I", "4e", 0.4187, 0.7149, 0.3822], ["O", "4e", 0.0781, 0.6669, 0.6832], ["O", "4e", 0.0838, 0.1984, 0.096], ["O", "4e", 0.1185, 0.0812, 0.3407], ["O", "4e", 0.1759, 0.027, 0.662], ["O", "4e", 0.2086, 0.6648, 0.4011], ["O", "4e", 0.2525, 0.2227, 0.8121], ["O", "4e", 0.3103, 0.0846, 0.1575], ["O", "4e", 0.3243, 0.6181, 0.8933], ["O", "4e", 0.3878, 0.1464, 0.5947], ["O", "4e", 0.3979, 0.0325, 0.8418], ["O", "4e", 0.4181, 0.7102, 0.1812]], "relaxed_in": "r²SCAN+rVV10", "starting_structure": "a calculated one from the Materials Project"}, "ground_state": {"method": "r²SCAN+rVV10", "program": "our DFT code", "energy_above_hull_meV_per_atom": 0, "magnetic_order": "none"}, "notes_on_the_results": {"notes": ["Charges from +1 to −1 were calculated, in a supercell of 120 atoms whose images lie 12.1 Å apart. There, at one mean-value k-point, away from Γ, VASP relaxed eleven defect structures with PBEsol, and then, with r²SCAN+rVV10, the best at each charge that the defect held. A relaxation stops, often at its first step in the second functional, once it is predicted to gain under 4 meV more in the first or 8 meV in the second, and that gain is counted. One that runs out of steps may have up to 50 meV left. The size correction (after Kumagai and Oba) uses a static permittivity of 4.0 to 19.0 by axis. Of three sites it is on the one that is lowest at a charge of −1, by 0.69 and 1.21 eV in PBEsol. Its other charges were started only there, and on another site its levels may differ. Of the eleven sites that O has, only three were calculated.", "Aligned by the mean electrostatic potential, HSE06's valence-band top lies 0.77 eV below r²SCAN+rVV10's, and its conduction-band bottom 0.27 eV above r²SCAN+rVV10's, whose gap is 3.29 eV with the supercell's settings. These values leave out spin–orbit coupling, which narrows the ground state's gap by 0.06 eV. Unless it is said below, a deep level stays put while those edges move, so its depth changes by that edge's shift.", "At a charge of −1, it has 2 S at 1.57 Å, where O had 2 S at 1.63 Å. At a charge of 0, with one unpaired electron and 64% of the atoms' spin on one N, it has 2 S at 1.66 Å, where O had 2 S at 1.63 Å. At a charge of +1, it has 2 S at 1.64 to 1.75 Å and 1 O at 1.64 Å, where O had 2 S at 1.63 Å, and lies 0.6 Å off the site.", "By these energies the crystal can't form from I₂ and O₂ at 1000 K and 1 bar (−1.06 eV for I and −1.10 eV for O), so the growth that needs the least of those gases is taken, whether or not it is the best.", "At a charge of 0 the defect can capture an electron from the conduction-band bottom, which frees 2.30 eV. The atoms then move, by 3.7 amu^½ Å in mass-weighted distance, and give 1.47 eV to phonons, so the emission peaks at 0.83 eV. Of that relaxation, 0.37 eV is the correction for the cell's size, mostly for the ions' polarisation beyond it. The motion and its forces are only those within the cell. By the forces that set off that motion, the phonons' mean energy is 80 meV, and so the Huang–Rhys factor is 19. That makes the band 0.81 eV wide at half its height in the cold, and 0.84 eV at 300 K. The two states' parabolas cross 0.12 eV up, which is the classical barrier to capture without light. Any error in HSE06's gap passes into these energies. Stiff modes rule the phonons' mean energy, so the Huang–Rhys factor is a lower bound. By these energies so much of what the capture frees goes to phonons that it would hardly give light, so its peak and width are only for information. The electron is taken from its band's edge, though by this method it first traps itself in this crystal, by 1.00 eV, which would lower the zero-phonon line by as much. In our tests in GaN, this method's emission peaks were 0.15 to 0.9 eV too low.", "The level (+1/0) lies inside r²SCAN's own valence band, and would leave the gap if it moved with that edge to HSE06's. By this method, the last hole at a charge of +1 is bound hardly more deeply, if at all, than one that traps itself in the perfect crystal, which gains 0.92 eV with its self-interaction avoided. So it may belong or pass to the host, and that charge may not be stable. Only the nearest neighbours are listed, so longer bonds may be left out. HSE06 often makes so wide a gap too narrow, by a few tenths of an eV or, in the widest, by over 2 eV, so levels may lie further from one edge or both than is given, and one just inside the true gap may be missed. The edges' error also passes into the formation energies of charged states, and of those with a shallow or localised carrier."]}, "run_times": {"this_property": ["Our DFT code, r²SCAN single point, 2 runs (60 atoms): 17 s (16 k-points) and 23 s (54 k-points) on 16 vCPUs (AMD EPYC).", "Our DFT code, r²SCAN single point with band energies (60 atoms, 16 k-points, bands at 60 k-points): 52 s on 16 vCPUs (AMD EPYC).", "Our DFT code, r²SCAN single point with band energies (60 atoms, 16 k-points, bands at 15 k-points): 1.8 min on 4 vCPUs (Intel Xeon Platinum 8259CL).", "Our DFT code, HSE06 single point with band energies (60 atoms, 8 k-points, bands at 2 k-points): 4.2 min on 32 vCPUs (Intel Xeon).", "Our DFT code, r²SCAN single point with band energies (60 atoms, 36 k-points, bands at 4 k-points): 46 s on 16 vCPUs (Intel Xeon).", "Our DFT code, r²SCAN DFPT Γ-point phonons, permittivity and Born charges with their ground state (60 atoms, 16 k-points, further k-points of its own for the field's response): 11 s on one H100 GPU.", "pydefect, finite-size charge corrections, 12 runs: 2 to 4 s each on 4 vCPUs (AMD EPYC), summing to 30 s.", "Its runs, timed or not, include those on the perfect crystal, and any on an element, but not those behind its hull of competing phases."]}}